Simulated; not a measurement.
{"formula": "PdPtCu2", "space_group": "P4/mmm", "property": "electric field gradients and quadrupole couplings", "method": {"name": "r²SCAN", "program": "our DFT code", "known_error": "These runs use's own PAW data, which differ from the ground state's."}, "notes": ["The gradients are for atoms at rest. Vzz is the tensor's principal value of largest size. A coupling is the size of eQVzz/h, for the isotope's tabulated quadrupole moment Q (Stone, IAEA, INDC(NDS)-0833, 2021).", "Spin–orbit coupling is left out, which can move the gradients at and beside Pt. In our tests it moved some heavy elements' by next to nothing, and Bi's in Bi₂Se₃ by over half.", "We haven't compared a gradient at Pt with measurement, so the known error doesn't cover it."], "caution": "Some of these results are doubtful; see the notes after them.", "structure": {"cell": {"a": 3.914, "c": 3.486}, "sites": [["Pd", "1a", 0, 0, 0], ["Pt", "1c", 0.5, 0.5, 0], ["Cu", "2e", 0, 0.5, 0.5]], "relaxed_in": "r²SCAN", "starting_structure": "a calculated one from the Alexandria database"}, "values": {"sites": {"Pd": {"Vzz_1e21_V_per_m2": -0.74, "asymmetry": 0.0, "isotope": "105Pd", "quadrupole_coupling_size_MHz": 11.8, "highest_NQR_line_MHz": 3.55}, "Pt": {"Vzz_1e21_V_per_m2": 0.96, "asymmetry": 0.0, "Vzz_axis": "along c"}, "Cu": {"Vzz_1e21_V_per_m2": -0.45, "asymmetry": 0.1, "isotope": "63Cu", "quadrupole_coupling_size_MHz": 2.38, "highest_NQR_line_MHz": 1.19}}}, "ground_state": {"method": "r²SCAN", "program": "our DFT code", "energy_above_hull_meV_per_atom": 19, "magnetic_order": "none"}, "notes_on_the_results": {"notes": ["By Löwdin's projections in our DFT code, Pt's d orbitals hold 9.21 electrons, and dxy + dx²−y² − (dxz + dyz)/2 − dz² is −0.10, with z along the axis of Vzz. These counts move charge from anions to cations, so they compare only between sites with like neighbours, and to about 0.03 electron. A positive imbalance makes Vzz more positive, but uneven p orbitals, which aren't counted, often outweigh it.", "The gradient at Pd and Pt is what is left of large parts that cancel. In our repeats of gradients over 0.3 × 10²¹ V/m² that passed our other checks, our DFT code's and VASP's sizes differed by over a quarter at 3 of 36 sites of Pd.", "At Pd and Cu, a coarser mesh of k-points may change the gradient by up to a quarter, or by 0.04 × 10²¹ V/m² where it is small.", "The remaining notes are on the crystal's structure and ground state.", "Another structure of this formula, one from Alexandria in space group Cmmm, lies 9 meV per atom below the crystal."]}, "run_times": {"this_property": ["Our DFT code, r²SCAN single point with electric field gradients (4 atoms, 18,400 k-points): 2.0 min on 4 vCPUs (Intel Xeon).", "Our DFT code, r²SCAN single point with electric field gradients on a coarser k-mesh as a check (4 atoms, 7,200 k-points): 35 s on 4 vCPUs (Intel Xeon).", "Our DFT code, r²SCAN single point (4 atoms, 3,744 k-points): 28 s on 4 vCPUs (Intel Xeon).", "Together these used 12 vCPU-minutes."]}}